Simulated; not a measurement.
{"formula": "Zr2TiZn5", "space_group": "I4/mmm", "property": "plasma frequency and Fermi velocity", "method": {"name": "r²SCAN", "program": "The DFT code and BoltzTraP2 26.3.1", "known_error": "In our tests on 28 metals, its plasma frequencies missed the measured ones by 13% in the median and were mostly too high, most of all in the magnets Fe and FeSn, at 1.7 and 2.6 times the measured."}, "notes": ["BoltzTraP2 interpolated the bands from 387 irreducible k-points. The sums over the Fermi surface are at 300 K, without spin–orbit coupling. The plasma frequency is Drude's, unscreened. All electrons are taken to have one mean free path λ, which isn't calculated. Correlations that make electrons heavier are left out."], "structure": {"cell": {"a": 4.412, "c": 13.395}, "sites": [["Zr", "4e", 0, 0, 0.2552], ["Ti", "2a", 0, 0, 0], ["Zn", "2b", 0, 0, 0.5], ["Zn", "8g", 0, 0.5, 0.1103]], "relaxed_in": "r²SCAN", "starting_structure": "a calculated one from the Alexandria database"}, "values": {"plasma_frequency_eV": 3.11, "rms_fermi_velocity_1e5_m_per_s": 4.16, "resistivity_times_mean_free_path_1e-16_ohm_m2": 21.9, "lowest_plasma_frequency_eV": 1.77, "highest_plasma_frequency_eV": 3.59, "resistivity_times_mean_free_path_along_best_axis_1e-16_ohm_m2": 16.5, "resistivity_times_mean_free_path_along_worst_axis_1e-16_ohm_m2": 63.0}, "ground_state": {"method": "r²SCAN", "program": "dft", "energy_above_hull_meV_per_atom": 97, "magnetic_order": "none"}, "notes_on_the_results": {"notes": ["The plasma frequency is 3.59 eV in the ab plane and 1.77 along c, with a root mean square of 3.11. On their own k-mesh, these sums have 0.35 states per eV and atom at the Fermi level.", "The resistivity times λ is 16.5 × 10⁻¹⁶ Ω m² in the ab plane and 63.0 along c, with a harmonic mean of 21.9."]}, "run_times": {"this_property": ["r²SCAN single point with band energies, 2 runs (8 atoms, 400 k-points): 13 s (bands at 65 k-points) and 18 s (bands at 161 k-points) on 4 vCPUs (AMD EPYC).", "r²SCAN single point with band energies, 3 runs (8 atoms, 400 k-points): from 9 s (bands at 387 k-points) to 10 s (bands at 320 k-points) on 16 vCPUs (AMD EPYC), summing to 28 s.", "BoltzTraP2, band interpolation and Boltzmann transport, 3 runs (8 atoms, 4 bands): from 3 s (65 irreducible k-points) to 4 s (387 irreducible k-points) on 4 vCPUs (AMD EPYC), summing to 10 s.", "Together these used 10 vCPU-minutes."]}}